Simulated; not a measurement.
{"formula": "C5H12O4", "space_group": "I-4", "property": "band gap under pressure", "method": {"name": "r²SCAN+rVV10, from cells of slightly less and more volume with the shape and atoms relaxed, at 0 K", "program": "dft", "known_error": "In our tests of r²SCAN on nine mostly stiff crystals without moments, the gap's dE/d ln V was on average 1.0 eV from the measured one and its dE/dP 7 meV per GPa, though a soft crystal's error per GPa can be many times that."}, "notes": ["Its molecules, chains or layers are only weakly bound to one another, so the modulus, and any slope per GPa, is rough.", "The remaining notes are on the crystal's structure and ground state.", "In a crystal of molecules, the gap in r²SCAN+rVV10 was typically 35 to 45% narrower than by G₀W₀ in our tests."], "caution": "Some of these results are doubtful; see the notes after them.", "values": {"gap_slope_with_pressure_meV_per_GPa": 33.7, "gap_slope_with_log_volume_eV": -0.7, "least_direct_gap_slope_with_log_volume_eV": -1.39, "hydrostatic_bulk_modulus_GPa": 20.7}, "structure": {"cell": {"a": 6.014, "c": 8.317}, "sites": [["C", "2a", 0, 0, 0], ["C", "8g", 0.1229, 0.165, 0.1081], ["H", "8g", 0.0028, 0.2537, 0.1831], ["H", "8g", 0.0757, 0.7638, 0.8115], ["H", "8g", 0.1072, 0.2287, 0.495], ["O", "8g", 0.1735, 0.742, 0.4829]], "relaxed_in": "r²SCAN+rVV10", "starting_structure": "a measured one from the Crystallography Open Database"}, "ground_state": {"method": "r²SCAN+rVV10", "program": "dft", "energy_above_hull_meV_per_atom": 160, "band_gap_eV": 5.65, "magnetic_order": "none"}, "notes_on_the_results": {"notes": ["With 2% less and more volume (steps of 0.02 in ln V), and the shape and atoms relaxed, the pressure changes by +0.46 and −0.37 GPa, which is a bulk modulus of 20.7 GPa. Each 1% of volume changes a by 0.15% and c by 0.70%.", "The r²SCAN+rVV10 gap changes by +13 meV when squeezed and by −15 meV when stretched, so dE/d ln V is −0.70 eV and dE/dP is 33.7 meV per GPa.", "The least direct gap changes by +27 meV when squeezed and by −28 meV when stretched, so its dE/d ln V is −1.39 eV and its dE/dP is 67.2 meV per GPa.", "A slope of under 1 eV in the volume is within the method's error, so even its sign is unsure."]}, "run_times": {"this_property": ["r²SCAN+rVV10 relaxation in a fixed cell, 5 runs (21 atoms, 288 k-points): from 10 s (1 step) to 22 s (7 steps) on 16 vCPUs (Intel Xeon), summing to 81 s.", "r²SCAN+rVV10 single point with band energies, 3 runs (21 atoms, 4×4×4 k-mesh, bands at 46 k-points): 7 to 13 s each on 16 vCPUs (Intel Xeon), summing to 28 s.", "Together these used 29 vCPU-minutes."]}}